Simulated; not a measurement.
{"formula": "Fr2NaMoBr6", "space_group": "Fm-3m", "property": "magnetic ordering temperature, exchange couplings and magnons", "method": {"name": "r²SCAN+U+rVV10 (U = 2.7 eV on Mo) fit to collinear orders' energies, with a classical Monte Carlo", "program": "The DFT code and UppASD 6.0.2", "known_error": "On oxides and fluorides with a U it was mostly too low, and came within a quarter of the measured ordering temperature for 7 of 9 in our first test but only 1 of 11 in a second, where it gave 0.1 to 2 times the measured one, and it was far too high for a ferromagnetic iodide."}, "notes": ["The couplings are from the energies of collinear orders, with the relaxed crystal held. 8 runs were made, in cells of up to 40 atoms. The k-meshes have 9 to 27 points.", "The Curie–Weiss temperature is much rougher than an ordering temperature, and can have the wrong sign where couplings compete.", "A coupling's neighbours are the number of such pairs that an atom of its first site has, on average.", "With the same couplings, quantum spins S would have mean-field and Curie–Weiss temperatures (S + 1)/S times as large as these classical ones.", "With a U the couplings and magnons may still be too strong. Classical spins order too low, which can hide that in the temperature.", "The values leave out spin–orbit coupling.", "The remaining notes are on the crystal's structure and ground state.", "Nearly all the compounds of Fr from which the hull is built are copies of like elements' compounds, so a missing competing phase is likelier than usual.", "r²SCAN+U+rVV10 can choose the wrong magnetic order, or give one to a crystal that really has none."], "caution": "Some of these results are doubtful; see the notes after them.", "structure": {"cell": {"a": 10.996}, "sites": [["Fr", "8c", 0.25, 0.25, 0.25], ["Na", "4a", 0, 0, 0], ["Mo", "4b", 0.5, 0.5, 0.5], ["Br", "24e", 0.2615, 0, 0]], "relaxed_in": "r²SCAN+U+rVV10 (U = 2.7 eV on Mo)", "starting_structure": "a guess, made by putting other elements into another crystal's structure, with its cell estimated from like compounds, by learned potentials and a fit to DFT's volumes"}, "values": {"neel_temperature_K": null, "mean_field_temperature_K": 4.6, "curie_weiss_temperature_K": -14, "model_keeps_the_order": true, "magnon_bandwidth_meV": 1.6, "fastest_magnon_speed_km_per_s": 1.3, "mean_spins_with_what_they_induce_μB": {"Mo": 3.0}, "chief_couplings": [{"pair": "Mo–Mo", "distance_Å": 7.78, "neighbours": 12, "spins": "67% opposed", "J_meV": -0.3}]}, "ground_state": {"method": "r²SCAN+U+rVV10", "program": "dft", "energy_above_hull_meV_per_atom": 0, "magnetic_order": "antiferromagnetic"}, "notes_on_the_results": {"notes": ["They are fitted to E = −Σ J e·e over pairs of unit vectors, so a positive J favours parallel spins. There is 1 coupling, out to 7.8 Å, which takes in those of longer bonds. The fit misses the energies by 0.01 meV per spin, where those energies span 2.4 meV per spin.", "All of one atom's couplings add up to: Mo +1.18 meV. In such a sum each counts as positive where it favours this order. In the model, parallel spins lie 2.4 meV per spin above this order, with the structure held.", "In the model this order is stable against every small turn, so no spiral, canting or other order lies lower.", "In a classical Monte Carlo (UppASD) it orders at 1.5 K, against 4.6 K in mean field. In two directions or three the order has next to no stiffness against a slow twist, since its couplings are weak there, or cancel. The Monte Carlo's figure then rests on what little holds the order together, and on the shape of the sample that was simulated, so it isn't given as a value. Whether and where the real crystal orders would also depend on quantum fluctuations and on the anisotropy, which is left out.", "The magnons are from linear spin-wave theory without anisotropy. The long waves' speed in the slowest direction couldn't be settled.", "The remaining notes are on the crystal's structure and ground state.", "The gap in r²SCAN+U+rVV10 may be too narrow, but a U on Mo or W can also open a gap in a crystal that is really a metal."]}, "run_times": {"this_property": ["r²SCAN+U+rVV10 single point, 2 runs (20 atoms, 3×3×3 k-mesh, spin-polarised): 2.1 to 2.6 min each on 4 vCPUs (Intel Xeon).", "r²SCAN+U+rVV10 single point, 6 runs (spin-polarised): from 31 s (40 atoms, 18 k-points) to 2.6 min (40 atoms, 9 k-points) on 16 vCPUs, summing to 8.8 min.", "UppASD, classical Heisenberg Monte Carlo temperature scan with the model's ground state and spin waves (2 spins and 12 couplings per cell, supercells of some thousands of spins): 16 s on 16 vCPUs (Intel Xeon).", "Together these used 2.7 vCPU-hours."]}}